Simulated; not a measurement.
{"formula": "Ra2YCu2CoO7", "space_group": "Pmmm", "property": "relaxed structure and formation energy", "method": {"name": "r²SCAN+U (U = 3 eV on Cu and 2.3 eV on Co)", "program": "dft", "known_error": "On oxides, oxysalts and halides of mono- and divalent Cu in our tests, each left out of the fit of its elements' energies, it missed measured formation enthalpies by 0.02 eV per atom on average."}, "notes": ["DFT took every step of the relaxation. No distortion of lower symmetry was looked for, except any that an order of spins or orbitals brings, so the crystal may be unstable against one.", "The values with spin–orbit coupling rest on a further run, with no atom moved and the spins started along c. All the others leave it out.", "The hull is built from a list of measured and predicted phases of these elements, in the same method. Most of those were relaxed by a learned potential and then loosely by DFT, which in a few left the potential's cell as it was.", "The energies of the metals with a U, and of O₂, F₂ and Cl₂, each have a shift that is fitted to measured formation enthalpies.", "A label such as O1 counts that element's sites, in the structure's order.", "Our list of phases has no other structure of this formula, so none was compared.", "Nearly all the compounds of Ra from which the hull is built are copies of like elements' compounds, so a missing competing phase is likelier than usual.", "Radium has no stable isotope, so this crystal is radioactive.", "Its gap is called direct or indirect in the zone of the magnetic cell, which is twice as large as the crystal's primitive cell and folds its bands.", "In our tests on ten oxides and oxychlorides of divalent Cu, the gap in r²SCAN with a U missed measured ones by 0.4 eV on average, and was from 1.0 too narrow to 0.4 too wide.", "r²SCAN+U can choose the wrong magnetic order, or give one to a crystal that really has none.", "Where Cu is beyond divalent, the gap and the moments can be false: r²SCAN with a U gave both to LaCuO₃, whose films are paramagnetic metals (Wang et al., arXiv:2504.07369, 2025)."], "caution": "Some of these results are doubtful; see the notes after them.", "structure": {"cell": {"a": 3.891, "b": 3.886, "c": 12.06}, "sites": [["Ra", "2q", 0, 0, 0.3118], ["Y", "1a", 0, 0, 0], ["Cu", "2t", 0.5, 0.5, 0.1318], ["Co", "1h", 0.5, 0.5, 0.5], ["O", "1d", 0.5, 0, 0.5], ["O", "2r", 0, 0.5, 0.118], ["O", "2s", 0.5, 0, 0.1171], ["O", "2t", 0.5, 0.5, 0.3513]], "relaxed_in": "r²SCAN+U (U = 3 eV on Cu and 2.3 eV on Co)", "before_relaxation": {"source": "a guess, made by putting other elements into another crystal's structure, with its cell estimated from like compounds, by learned potentials and a fit to DFT's volumes", "space_group": "Pmmm", "cell": {"a": 3.871, "b": 3.908, "c": 11.826}, "sites": [["Ra", "2q", 0, 0, 0.313], ["Y", "1a", 0, 0, 0], ["Cu", "2t", 0.5, 0.5, 0.1364], ["Co", "1h", 0.5, 0.5, 0.5], ["O", "1d", 0.5, 0, 0.5], ["O", "2r", 0, 0.5, 0.1225], ["O", "2s", 0.5, 0, 0.1223], ["O", "2t", 0.5, 0.5, 0.3481]]}}, "values": {"formation_energy_eV_per_atom": -2.1, "energy_above_hull_meV_per_atom": 41, "band_gap_eV": 0.46, "gap_is_direct": true, "least_direct_gap_eV": 0.46, "density_g_per_cm3": 7.64, "volume_Å3_per_atom": 14.03, "magnetic_order": "antiferromagnetic", "kind_of_order_is_decided_in_this_method": true, "net_moment_μB_per_formula_unit": 0.0, "formation_energy_with_spin_orbit_eV_per_atom": -2.1, "band_gap_with_spin_orbit_eV": 0.43, "dimensions_of_bonding": 3, "is_polar": false, "nearest_neighbours_Å": {"Co–O": 1.79, "Cu–O": 1.95, "Y–O": 2.4, "Ra–O": 2.79}, "neighbours": {"Ra": "10 O at 2.79 to 3.05 Å", "Y": "8 O (4 at 2.40 and 4 at 2.41 Å) [YO₈ cube]", "Cu": "5 O (4 at 1.95 and 1 at 2.65 Å) [CuO₄ square]", "Co": "4 O (2 at 1.79 and 2 at 1.94 Å) [CoO₄ square]", "O1": "2 Co at 1.94 Å (180° apart) and 4 Ra at 2.99 Å", "O2 and O3": "2 Cu at 1.95 Å (170° apart), 2 Y at 2.40 to 2.41 Å and 2 Ra at 3.04 to 3.05 Å", "O4": "1 Co at 1.79 Å, 1 Cu at 2.65 Å and 4 Ra at 2.79 Å"}, "shortest_distances_of_other_pairs_Å": {"Y–Cu": 3.18, "Cu–Cu": 3.18, "Ra–Cu": 3.5, "Ra–Co": 3.57, "Ra–Y": 3.76, "Ra–Ra": 3.89, "Y–Y": 3.89, "Co–Co": 3.89}, "lowest_mixture_of_other_formulas": [{"formula": "Ra6Y2Co4O15", "space_group": "P2/c", "share_of_atoms": 0.519, "formation_energy_eV_per_atom": -2.488, "structure_is_by_analogy": true}, {"formula": "RaY2CuO5", "space_group": "Pnma", "share_of_atoms": 0.173, "formation_energy_eV_per_atom": -3.019, "structure_is_by_analogy": true}, {"formula": "CuO", "space_group": "C2/c", "share_of_atoms": 0.154, "formation_energy_eV_per_atom": -0.813, "structure_is_from": "the Materials Project"}, {"formula": "RaCu3O4", "space_group": "Cmmm", "share_of_atoms": 0.154, "formation_energy_eV_per_atom": -1.306, "structure_is_by_analogy": true}], "energy_above_that_mixture_meV_per_atom": 41}, "notes_on_the_results": {"notes": ["Through its 10 O, Ra shares faces with 4 Ra, 1 Y and 4 Cu, edges with 1 Ra and 4 Co, and corners with 6 Ra and 4 Y. Through its 8 O, Y shares faces with 2 Ra, edges with 4 Y and 8 Cu, and corners with 8 Ra. Through its 5 O, Cu shares faces with 4 Ra, edges with 4 Y, and corners with 4 Cu (Cu–O–Cu 170°) and 1 Co. Through its 4 O, Co shares edges with 8 Ra, and corners with 2 Cu and 2 Co (Co–O–Co 180°).", "The formation energy is relative to bcc Ra, hcp Y (ferromagnetic in r²SCAN, unlike the real metal; the moments lower that metal by about 40 meV per Y atom), Cu's fitted energy, Co's fitted energy and O₂'s fitted energy.", "The relaxed crystal is itself among the listed phases, one built by analogy with a form of Ba₂YCu₂CoO₇.", "Occupations of the d shells' natural orbitals, out of 1 for each spin, with U = 2.3 eV on Co and 3 eV on Cu: Cu, majority 1.00 × 3, 0.98, 0.97 and minority 1.00 × 3, 0.97, 0.44; Co, majority 1.00 × 3, 0.96, 0.57 and minority 1.00, 0.94, 0.41, 0.17, 0.16.", "The electrons with a U may settle in several states, and this is the lowest that a search found in this cell. The orbitals with a U have less symmetry than the starting structure, and the atoms were free to follow."]}, "run_times": {"relaxation_and_ground_state": ["r²SCAN+U single point, 7 runs: from 32 s (13 atoms, 144 k-points, light settings) to 5.8 min (13 atoms, 50 k-points, spin-polarised) on 4 vCPUs (Intel Xeon), summing to 16 min.", "r²SCAN+U single point, 17 runs (spin-polarised, light settings): from 25 s to 72 s (both of those: 26 atoms, 72 k-points) on 16 vCPUs (Intel Xeon), summing to 12 min.", "r²SCAN+U search for the lowest filling of the orbitals, 2 runs (spin-polarised, light settings): 68 s (26 atoms, 9 k-points) and 2.8 min (13 atoms, 12 k-points) on 4 vCPUs (Intel Xeon).", "r²SCAN+U relaxation, with its SCF unconverged (13 atoms, 200 k-points, spin-polarised, 2 steps): 3.9 min on 16 vCPUs (Intel Xeon).", "r²SCAN+U relaxation, 9 runs (spin-polarised): from 3.7 min (26 atoms, 100 k-points, 2 steps) to 26 min (13 atoms, 200 k-points, 9 steps) on 16 vCPUs (Intel Xeon), summing to 93 min.", "r²SCAN+U single point with band energies, 3 runs (26 atoms, spin-polarised): from 83 s (100 k-points, bands at 24 k-points) to 3.3 min (100 k-points, bands at 131 k-points) on 16 vCPUs (Intel Xeon), summing to 6.1 min.", "r²SCAN+U+SOC single point with band energies (26 atoms, 48 k-points, bands at 10 k-points): 13 min on 16 vCPUs (Intel Xeon).", "Together these used 36 vCPU-hours."]}}